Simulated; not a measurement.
{"formula": "Ra2GdMoO6", "space_group": "I4/mmm", "property": "band gap", "method": {"name": "HSE06, without phonons or spin–orbit coupling", "program": "dft", "known_error": "In our one test on a magnet of a 4d or 5d metal HSE06's gap was about 2 eV wider than the measured one, and in 44 magnetic insulators of 3d metals it missed by 0.7 eV on average."}, "notes": ["Whether the gap is direct is judged in the zone of the magnetic cell, which is twice as large as the crystal's primitive cell and folds its bands.", "Spin–orbit coupling, which is left out, may change this gap.", "An atomic sphere holds only a third to three quarters of a 4d or 5d ion's spin.", "The remaining notes are on the crystal's structure and ground state.", "Nearly all the compounds of Ra from which the hull is built are copies of like elements' compounds, so a missing competing phase is likelier than usual.", "The gap in r²SCAN+U may be too narrow, but a U on Mo or W can also open a gap in a crystal that is really a metal.", "r²SCAN+U can choose the wrong magnetic order, or give one to a crystal that really has none."], "caution": "Some of these results are doubtful; see the notes after them.", "structure": {"cell": {"a": 6.087, "c": 8.45}, "sites": [["Ra", "4d", 0, 0.5, 0.25], ["Gd", "2a", 0, 0, 0], ["Mo", "2b", 0, 0, 0.5], ["O", "4e", 0, 0, 0.2733], ["O", "8h", 0.2645, 0.2645, 0]], "relaxed_in": "r²SCAN+U (U = 2.7 eV on Mo)", "starting_structure": "a guess, made by putting other elements into another crystal's structure, with its cell estimated from like compounds, by learned potentials and a fit to DFT's volumes"}, "values": {"band_gap_eV": 1.16, "gap_type": "indirect, but nearly direct", "least_direct_gap_eV": 1.17, "band_gap_with_spin_orbit_eV": null, "sizes_of_the_largest_moments_within_atomic_spheres_μB": {"Gd": 6.86, "Mo": 0.5}}, "ground_state": {"method": "r²SCAN+U", "program": "dft", "energy_above_hull_meV_per_atom": 0, "band_gap_eV": 0.82, "band_gap_with_spin_orbit_eV": 0.81, "magnetic_order": "antiferromagnetic"}, "notes_on_the_results": {"notes": ["HSE06 can hold up moments and open a false gap in a compound of a 4d or 5d metal that is really a metal, as many ruthenates and molybdates are.", "HSE06 with spin–orbit coupling isn't set up here for magnets. The change that the coupling makes in r²SCAN+U would leave a gap of 1.16 eV, but what it does to this partly filled shell there needn't hold in HSE06.", "The remaining notes are on the crystal's structure and ground state.", "The crystal's relaxation began in space group P-1 with 10 atoms in the primitive cell, and ended within 0.03 Å of the higher symmetry of space group I4/mmm."]}, "run_times": {"this_property": ["HSE06 single point with band energies, 2 runs (20 atoms, 18 k-points, bands at 7 k-points, spin-polarised): 43 to 57 s each on 32 vCPUs (Intel Xeon).", "PBEsol+U single point, 2 runs (20 atoms, 8 k-points, spin-polarised): 19 s each on 4 vCPUs (Intel Xeon).", "PBEsol+U search for the lowest filling of the orbitals (20 atoms, 8 k-points, spin-polarised, light settings): 2.9 min on 4 vCPUs (Intel Xeon).", "Together these used 67 vCPU-minutes."]}}